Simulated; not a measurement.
{"formula": "Hg2BeTe3", "space_group": "Cmc2_1", "property": "infrared spectrum", "method": {"name": "r²SCAN+rVV10, from the harmonic vibrations at Γ and the Born charges, with the response to a field in r²SCAN", "program": "dft", "known_error": "In our tests of r²SCAN on 200 measured infrared and Raman lines of 41 crystals, half of the frequencies were within 1.6% and nine in ten within 7%, soft ones worst, but no intensity was compared with a measurement."}, "notes": ["By symmetry, the optical modes are 8A2, seen in Raman spectra alone; and 9A1 + 7B1 + 9B2, seen in both Raman and infrared spectra.", "Only a few kinds of bond are examined in naming a mode's motion, so it may also stretch others.", "The lines are at their harmonic, transverse frequencies. Stability away from Γ wasn't calculated. Intensities are areas, averaged over directions and for a mole of the formula as it's written. A relative one has the largest as 100, and is null where symmetry forbids the line. Brackets give the direction of the field that is absorbed. Only the main shares of the kinetic energy are given.", "The values leave out spin–orbit coupling.", "The remaining notes are on the crystal's structure and ground state.", "Without spin–orbit coupling, a narrow gap in r²SCAN+rVV10 of a compound of Sb, Te, Hg or Tl can be too wide as well as too narrow.", "With spin–orbit coupling a gap in r²SCAN+rVV10 is usually too narrow, so it needn't be nearer the real one than the gap without."], "values": {"infrared_active_lines": 25, "strongest_line_cm-1": 426, "its_intensity_km_per_mol": 302, "total_intensity_km_per_mol": 1292, "highest_polar_longitudinal_frequency_cm-1": 450, "lines": [{"frequency_cm-1": 21, "symmetry": "A1 (∥ c)", "relative_intensity": 0, "raman_active": true, "kinetic_energy": "Hg 75%, Te 25%"}, {"frequency_cm-1": 22, "symmetry": "A2", "relative_intensity": null, "raman_active": true, "kinetic_energy": "Hg 73%, Te 27%"}, {"frequency_cm-1": 29, "symmetry": "B1 (∥ a)", "relative_intensity": 0, "raman_active": true, "kinetic_energy": "Hg 81%, Te 19%"}, {"frequency_cm-1": 33, "symmetry": "A2", "relative_intensity": null, "raman_active": true, "kinetic_energy": "Hg 78%, Te 22%"}, {"frequency_cm-1": 38, "symmetry": "A1 (∥ c)", "relative_intensity": 2, "raman_active": true, "kinetic_energy": "Hg 74%, Te 25%"}, {"frequency_cm-1": 40, "symmetry": "B2 (∥ b)", "relative_intensity": 2, "raman_active": true, "kinetic_energy": "Hg 77%, Te 23%"}, {"frequency_cm-1": 46, "symmetry": "B1 (∥ a)", "relative_intensity": 3, "raman_active": true, "kinetic_energy": "Hg 75%, Te 23%"}, {"frequency_cm-1": 52, "symmetry": "A2", "relative_intensity": null, "raman_active": true, "kinetic_energy": "Hg 70%, Te 29%"}, {"frequency_cm-1": 53, "symmetry": "B2 (∥ b)", "relative_intensity": 4, "raman_active": true, "kinetic_energy": "Hg 69%, Te 29%"}, {"frequency_cm-1": 72, "symmetry": "A1 (∥ c)", "relative_intensity": 18, "raman_active": true, "kinetic_energy": "Te 67%, Hg 28%"}, {"frequency_cm-1": 93, "symmetry": "B1 (∥ a)", "relative_intensity": 32, "raman_active": true, "kinetic_energy": "Hg 51%, Te 48%"}, {"frequency_cm-1": 96, "symmetry": "B2 (∥ b)", "relative_intensity": 21, "raman_active": true, "kinetic_energy": "Hg 56%, Te 43%"}, {"frequency_cm-1": 104, "symmetry": "A2", "relative_intensity": null, "raman_active": true, "kinetic_energy": "Te 70%, Hg 28%"}, {"frequency_cm-1": 113, "symmetry": "A1 (∥ c)", "relative_intensity": 6, "raman_active": true, "kinetic_energy": "Te 65%, Hg 34%"}, {"frequency_cm-1": 115, "symmetry": "A2", "relative_intensity": null, "raman_active": true, "kinetic_energy": "Te 91%"}, {"frequency_cm-1": 117, "symmetry": "B1 (∥ a)", "relative_intensity": 5, "raman_active": true, "kinetic_energy": "Te 95%"}, {"frequency_cm-1": 129, "symmetry": "A1 (∥ c)", "relative_intensity": 5, "raman_active": true, "kinetic_energy": "Te 86%"}, {"frequency_cm-1": 129, "symmetry": "B2 (∥ b)", "relative_intensity": 18, "raman_active": true, "kinetic_energy": "Te 82%, Hg 18%"}, {"frequency_cm-1": 132, "symmetry": "B2 (∥ b)", "relative_intensity": 0, "raman_active": true, "kinetic_energy": "Te 97%"}, {"frequency_cm-1": 134, "symmetry": "A2", "relative_intensity": null, "raman_active": true, "kinetic_energy": "Te 79%, Hg 21%"}, {"frequency_cm-1": 137, "symmetry": "A1 (∥ c)", "relative_intensity": 16, "raman_active": true, "kinetic_energy": "Te 89%"}, {"frequency_cm-1": 137, "symmetry": "B1 (∥ a)", "relative_intensity": 2, "raman_active": true, "kinetic_energy": "Te 80%, Hg 20%"}, {"frequency_cm-1": 140, "symmetry": "B2 (∥ b)", "relative_intensity": 1, "raman_active": true, "kinetic_energy": "Te 81%, Hg 19%"}, {"frequency_cm-1": 140, "symmetry": "A2", "relative_intensity": null, "raman_active": true, "kinetic_energy": "Te 80%, Hg 20%"}, {"frequency_cm-1": 146, "symmetry": "B1 (∥ a)", "relative_intensity": 3, "raman_active": true, "kinetic_energy": "Te 83%, Hg 17%"}, {"frequency_cm-1": 147, "symmetry": "A1 (∥ c)", "relative_intensity": 0, "raman_active": true, "kinetic_energy": "Te 85%"}, {"frequency_cm-1": 150, "symmetry": "B2 (∥ b)", "relative_intensity": 0, "raman_active": true, "kinetic_energy": "Te 92%"}, {"frequency_cm-1": 409, "symmetry": "A1 (∥ c)", "relative_intensity": 48, "raman_active": true, "kinetic_energy": "Be 94%", "motion": "stretches Be–Te"}, {"frequency_cm-1": 418, "symmetry": "B2 (∥ b)", "relative_intensity": 10, "raman_active": true, "kinetic_energy": "Be 97%", "motion": "stretches Be–Te"}, {"frequency_cm-1": 419, "symmetry": "A1 (∥ c)", "relative_intensity": 64, "raman_active": true, "kinetic_energy": "Be 97%", "motion": "stretches Be–Te"}, {"frequency_cm-1": 426, "symmetry": "B1 (∥ a)", "relative_intensity": 100, "raman_active": true, "kinetic_energy": "Be 96%", "motion": "stretches Be–Te"}, {"frequency_cm-1": 435, "symmetry": "A2", "relative_intensity": null, "raman_active": true, "kinetic_energy": "Be 96%", "motion": "stretches Be–Te"}, {"frequency_cm-1": 444, "symmetry": "B2 (∥ b)", "relative_intensity": 66, "raman_active": true, "kinetic_energy": "Be 97%", "motion": "stretches Be–Te"}]}, "structure": {"cell": {"a": 13.102, "b": 7.596, "c": 7.195}, "sites": [["Hg", "8b", 0.1584, 0.1696, 0], ["Be", "4a", 0, 0.3459, 0.494], ["Te", "4a", 0, 0.3686, 0.8377], ["Te", "8b", 0.1506, 0.1866, 0.391]], "relaxed_in": "r²SCAN+rVV10", "starting_structure": "a calculated one from the Open Quantum Materials Database"}, "ground_state": {"method": "r²SCAN+rVV10", "program": "dft", "energy_above_hull_meV_per_atom": 13, "magnetic_order": "none"}, "notes_on_the_results": {"notes": ["The Born charges, as means over directions and each element's atoms, are 2.67 for Hg, 1.47 for Be and −2.27 for Te."]}, "run_times": {"this_property": ["r²SCAN+rVV10 finite-difference Γ-point phonons with their ground state (12 atoms, 72 k-points): 3.3 min on 16 vCPUs (AMD EPYC).", "r²SCAN DFPT permittivity and Born charges with their ground state (12 atoms, 72 k-points, further k-points of its own for the field's response): 99 s on 16 vCPUs (AMD EPYC).", "Together these used 79 vCPU-minutes."]}}